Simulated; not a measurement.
{"subject": "Diffusion of one Ru adatom on W(110) with Ta in a quarter of its top layer", "series": ["Adatoms on W(110) with Ta in a quarter of its top layer, in which the adatom changes", "Ru adatoms on W(110), with a solute in a quarter of its top layer, in which the solute changes"], "substrate": "The cell has Ta₄W₆₀ and one adatom, in 10.95 × 10.95 Å at 109°, and is 22.2 Å high. It was cut from the bcc crystal (a = 3.162 Å in r²SCAN+rVV10), with close-packed rows along x, and its lowest 32 atoms are held. The added element's arrangement is a chosen model, p(2×2), and wasn't compared with others, such as mixed, clustered or misfitted ones. The clean slab was relaxed in each semilocal method, also from one random shake, which found nothing lower by over 0.02 eV. No other reconstruction was tried, whatever the real face does.", "method": {"r²SCAN+rVV10": "Plane-wave PAW in the DFT code, with a cutoff of 450 eV (the middle of a smooth one), 3 × 3 k-points centred on Γ, Gaussian smearing of 0.15 eV extrapolated to zero, and a dipole correction. Sites and saddles were run without spin, unless a test of each found a lower magnetic state. Each site and saddle is converged to 0.03 eV/Å on DFT's own forces, and each saddle's DFT curvature along its path is negative or nearly zero, unless a doubt says otherwise. Forces had an SCF tolerance of 1e-6 eV an atom, which is looser than the default. Each energy had the default, and the program's search for lower electronic states.", "PBEsol": "Converged in the same way at its own lattice constant (-0.2%), with a cutoff of 420 eV. Its points began at r²SCAN+rVV10's, and it had no search of its own for other sites or paths.", "RPBE": "Converged in the same way at its own lattice constant (+1.1%), with a cutoff of 420 eV. Its points began at r²SCAN+rVV10's, and it had no search of its own for other sites or paths.", "search": "The learned potential PET-MAD-S v1.6.0 and then PET-OMAD-S v1.0.0, corrected to this case's 15 r²SCAN+rVV10 points, proposed the structures. From 14 unlike places it found 2 sites and traced 4 paths between sites, and 5 exchanges with one surface atom, of which DFT followed the lowest if it came within about 0.6 eV of the hops. Every energy here is DFT's, but which sites a saddle joins, and the stability of each point in other directions, rest on that corrected potential. An exchange that DFT didn't follow can still end far below the adatom's lowest site.", "left_out": "The energies have no zero-point or thermal part, and no spin–orbit coupling. The cell is neutral, and the surface has no defects but those named."}, "known_errors": ["No measurement on a strained, capped, alloyed or partly covered metal was compared. Against 87 measured barriers on flat faces, mostly of metals, r²SCAN+rVV10's median error is 26% (0.08 eV), more often too high than too low, which misses our mark of 20%. Between cases that share an adatom or a substrate and differ by over 0.1 eV, it has the right order in 169 of 186 pairs, with a mean error of 47% of the mean difference. The measurements have errors too, and those of different laboratories sometimes differ severalfold. On the 67 that all three have, the median errors are 25% in r²SCAN+rVV10, 26% in PBEsol and 19% in RPBE.", "Against 26 measured adsorption energies of metal atoms, nearly all on metals, r²SCAN+rVV10's median error is 26% (0.53 eV; always guessing the measured median gives 15%), and it binds too strongly in 21. That misses our mark of 10%.", "A harder search from other starts, begun on another potential, was made for 24 random cases of this sort. It changed none of 31 barriers by over 0.03 eV, and 2 more had a value in only one of the searches. Rearranged structures are only met by chance, and it met one over 0.1 eV below the usual search's lowest in 1 of those cases. In one its lowest site was 1.6 eV (20%) higher.", "In 15 random cases on flat metals, two more layers with a finer k-mesh and more vacuum changed barriers by a mean of 0.01 eV (2% of their mean size) and at most 0.03 eV, and adsorption energies by a mean of 0.04 eV (1% or less of their mean size) and at most 0.14 eV. In 1 case the larger cell gave no barrier. In one more the two cells' lowest sites were unlike structures, 2.8 eV apart.", "In 11 random cases on flat metals, a wider cell changed barriers by a mean of 0.01 eV (3% of their mean size) and at most 0.07 eV, and adsorption energies by a mean of 0.04 eV (1% of their mean size) and at most 0.11 eV. In one more the two cells' lowest sites were unlike structures, 1.1 eV apart."], "meanings": "An adsorption energy is from the clean slab and the free atom, and is negative where the atom binds. A barrier for hopping is the highest saddle on the lowest route that was found from the adatom's lowest site to a copy of it, less that site's energy. A structure counts as rearranged, and not as a site, if an atom of the slab has left its place, or if the adatom lies over 2 Å below where it would touch the slab from above (by covalent radii).", "energies_eV": {"barrier for hopping, in the easiest direction": {"r²SCAN+rVV10": 1.205, "PBEsol": 1.189, "RPBE": 1.122}, "adsorption energy": {"r²SCAN+rVV10": -6.734, "PBEsol": -7.647, "RPBE": -6.266}}, "agreement_between_methods": ["The barrier for hopping spans 0.083 eV among these 3 methods, or 7% of their mean size.", "The adsorption energy spans 1.381 eV among these 3 methods, or 20% of their mean size.", "They agree on the sign of each energy that more than one of them gives."], "rates_per_second": {"about": "At 25, 100, 250 and 400 °C, for crossing one copy of that saddle from the site that its barrier counts from, by transition-state theory with no tunnelling or recrossing. Every method takes r²SCAN+rVV10's prefactors, which treat the adatom alone, on a held slab, as a quantum harmonic oscillator. The prefactors haven't been checked against measurements, and an error of 0.1 eV in a barrier changes a rate 49-fold at 25 °C and 5.6-fold at 400 °C.", "hopping, in the easiest direction": {"prefactor": "2.1e12, 2.1e12, 2.1e12, 2.1e12 (from vibrations of 2.1, 4.0 and 7.2 THz at the site, and 4.0 and 7.2 THz across the saddle)", "r²SCAN+rVV10": "9.0e-9, 1.1e-4, 5.2e0, 2.0e3", "PBEsol": "1.7e-8, 1.8e-4, 7.4e0, 2.6e3", "RPBE": "2.3e-7, 1.5e-3, 3.3e1, 8.4e3", "fastest_over_slowest": "25, 13, 6.3, 4.2"}}, "routes_in_r²SCAN+rVV10": {"barrier for hopping, in the easiest direction": "Routes of this height span the whole plane. On the corrected potential one of them has 2 moves, of 2.9 and 2.5 Å, and advances by (-1.8, 5.2) Å."}, "sites_and_saddles_in_r²SCAN+rVV10": {"lowest site": {"place": "a long bridge (the lattice's own site)", "nearest_neighbours_A": "2 W at 2.41, 1 W at 2.71, 1 Ta at 2.87", "height_over_the_clean_slab's_outermost_atom_A": 1.71, "most_displaced_atom_of_the_slab": "Ta, by 0.08 Å", "adatom's_Bader_charge_e": -0.71, "adatom's_Hirshfeld_moment_muB": 0.0, "change_in_the_work_function_eV": -0.35, "atoms_around_the_adatom_A": "Ru 0.00 0.00 0.00; W 1.07 1.22 -1.78; W -0.79 -1.41 -1.78; W -1.69 1.19 -1.75; Ta 1.92 -1.36 -1.64; W 0.14 -0.10 -3.97; Ta 0.13 3.79 -1.70; Ta -3.53 -1.39 -1.70"}, "saddle of the hop": {"energy_over_the_lowest_site_eV": 1.205, "place": "a short bridge", "nearest_neighbours_A": "1 W at 2.31, 1 Ta at 2.40", "height_over_the_clean_slab's_outermost_atom_A": 1.79, "most_displaced_atom_of_the_slab": "Ta, by 0.08 Å", "adatom's_Bader_charge_e": -0.62, "adatom's_Hirshfeld_moment_muB": 0.0, "change_in_the_work_function_eV": -0.29, "adatom's_rough_share_of_the_motion_along_the_path": 0.96, "atoms_around_the_adatom_A": "Ru 0.00 0.00 0.00; W -1.31 0.02 -1.91; Ta 1.57 0.05 -1.81; W -0.32 -2.52 -1.84; W 0.57 2.58 -1.84; W -2.18 2.61 -1.87; W 2.44 -2.55 -1.88"}, "other site 1": {"energy_over_the_lowest_site_eV": 0.254, "place": "a long bridge (the lattice's own site)", "nearest_neighbours_A": "1 W at 2.37, 1 Ta at 2.44, 2 W at 2.81", "height_over_the_clean_slab's_outermost_atom_A": 1.72, "most_displaced_atom_of_the_slab": "W, by 0.10 Å", "adatom's_Bader_charge_e": -0.72, "adatom's_Hirshfeld_moment_muB": 0.0, "change_in_the_work_function_eV": -0.32, "atoms_around_the_adatom_A": "Ru 0.00 0.00 0.00; W -0.88 -1.25 -1.81; Ta 1.00 1.42 -1.72; W 1.86 -1.17 -1.75; W -1.72 1.37 -1.75; W 0.06 0.08 -4.00"}}, "clean_surface": {"work_function_eV": {"r²SCAN+rVV10": 4.93, "PBEsol": 4.85, "RPBE": 4.62}, "top_layer's_d_band_centre_from_the_Fermi_level_eV": {"r²SCAN+rVV10": {"Ta": 0.87, "W": 0.09}}}, "free_atom": {"moment_muB": {"r²SCAN+rVV10": 4.0, "PBEsol": 4.0, "RPBE": 4.0}}, "run_times": ["r²SCAN+rVV10 relaxation of a bulk metal in the DFT code (1 atoms): 9 s on 8 vCPUs (AMD EPYC).", "r²SCAN+rVV10 relaxation of a clean slab (64 atoms): 400 s on 16 vCPUs (AMD EPYC).", "search for sites and paths on the learned potential PET-MAD-S v1.6.0 (65 atoms): 245 s on 8 vCPUs (Intel Xeon).", "r²SCAN+rVV10 single points that steer the search in the DFT code, 5 runs (65 atoms): 103 to 321 s each on 16 vCPUs (AMD EPYC, AMD EPYC 9755).", "search for sites and paths on the learned potential PET-OMAD-S v1.0.0, corrected to the DFT points so far, 3 runs (65 atoms): 108 to 386 s each on 8 vCPUs (AMD EPYC, Intel Xeon).", "r²SCAN+rVV10 points that settle a minimum, and its search for lower states, in the DFT code, 2 runs (65 atoms): 437 to 535 s each on 16 vCPUs (AMD EPYC).", "r²SCAN+rVV10 points that settle a saddle, and its search for lower states, in the DFT code (65 atoms): 1,397 s on 16 vCPUs (Intel Xeon).", "r²SCAN+rVV10 single point of a clean slab, with the search for lower states, in the DFT code (64 atoms): 1,522 s on 16 vCPUs (AMD EPYC).", "r²SCAN+rVV10 states of a free atom in the DFT code (1 atoms): 40 s on 8 vCPUs (AMD EPYC).", "r²SCAN+rVV10 single points for the adatom's vibrations in the DFT code, 2 runs (65 atoms): 197 to 349 s each on 16 vCPUs (AMD EPYC, Intel Xeon 6975P-C).", "PBEsol relaxation of a bulk metal in the DFT code (1 atoms): 8 s on 8 vCPUs (AMD EPYC).", "PBEsol relaxation of a clean slab, 2 runs (64 atoms): 21 to 858 s each on 16 vCPUs (AMD EPYC, Intel Xeon).", "PBEsol single point of a clean slab, with the search for lower states, in the DFT code (64 atoms): 403 s on 16 vCPUs (AMD EPYC).", "PBEsol states of a free atom in the DFT code (1 atoms): 14 s on 8 vCPUs (AMD EPYC).", "PBEsol points that settle a minimum, and its search for lower states, in the DFT code, 2 runs (65 atoms): 198 to 853 s each on 16 vCPUs (AMD EPYC, Intel Xeon).", "PBEsol points that settle a saddle, and its search for lower states, in the DFT code (65 atoms): 314 s on 16 vCPUs (AMD EPYC).", "RPBE relaxation of a bulk metal in the DFT code (1 atoms): 7 s on 8 vCPUs (AMD EPYC).", "RPBE relaxation of a clean slab, 2 runs (64 atoms): 28 to 447 s each on 16 vCPUs (AMD EPYC, Intel Xeon).", "RPBE single point of a clean slab, with the search for lower states, in the DFT code (64 atoms): 316 s on 16 vCPUs (Intel Xeon).", "RPBE states of a free atom in the DFT code (1 atoms): 16 s on 8 vCPUs (AMD EPYC).", "RPBE points that settle a minimum, and its search for lower states, in the DFT code, 2 runs (65 atoms): 221 to 398 s each on 16 vCPUs (AMD EPYC).", "RPBE points that settle a saddle, and its search for lower states, in the DFT code (65 atoms): 388 s on 16 vCPUs (AMD EPYC)."]}